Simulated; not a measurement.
{"formula": "Mg4HgS5", "space_group": "R3m", "property": "point defect", "of": {"defect": "Hg vacancy"}, "method": {"name": "r²SCAN supercell at one k-point, searched from several starting structures in PBEsol, corrected for its size, and set against HSE06's band edges", "program": "VASP 6.6.1, with our DFT code for the band edges and the permittivity, and pydefect 0.10.1 for the correction", "known_error": "This sort of defect wasn't checked systematically, but donors' levels deeper than 0.1 eV were 0.4 eV from measured ones on average, and anion vacancies' 0.6 eV, and localised holes were up to 0.8 eV too deep; formation energies were 0.5 eV off for Schottky and Frenkel pairs, nearly all in halides, and a like calculation of neutral oxygen vacancies was 0.8 eV off."}, "notes": ["Charges from +2 to −2 were calculated, in a supercell of 70 atoms whose images lie 10.7 Å apart. There, at one mean-value k-point, away from Γ, VASP relaxed 24 defect structures with PBEsol, and then, with r²SCAN, the best at each charge that the defect held. A relaxation stops, often at its first step in the second functional, once it is predicted to gain under 4 meV more in the first or 8 meV in the second, and that gain is counted. One that runs out of steps may have up to 50 meV left. The size correction (after Kumagai and Oba) uses a static permittivity of 7.3 to 8.7 by axis.", "At a charge of 0 or above, the vacancy's holes can bond the anions around it in many ways. So further starting structures brought those anions together, or moved one towards the empty site. The most promising new structures, if any, were also relaxed in r²SCAN, and count where it finds them clearly lower. A still lower one isn't ruled out.", "The remaining notes are on the crystal's structure and ground state.", "The gap in r²SCAN is typically 20 to 30% too narrow, by our tests."], "caution": "Some of these results are doubtful; see the notes after them.", "structure": {"cell": {"a": 4.044, "c": 49.432}, "sites": [["Mg", "3a", 0, 0, 0], ["Mg", "3a", 0, 0, 0.1969], ["Mg", "3a", 0, 0, 0.3988], ["Mg", "3a", 0, 0, 0.7978], ["Hg", "3a", 0, 0, 0.597], ["S", "3a", 0, 0, 0.1472], ["S", "3a", 0, 0, 0.3492], ["S", "3a", 0, 0, 0.5454], ["S", "3a", 0, 0, 0.7482], ["S", "3a", 0, 0, 0.9505]], "relaxed_in": "r²SCAN", "starting_structure": "a calculated one from the Alexandria database"}, "values": {"host_band_gap_eV": 2.28, "stable_charges": [2, 0, -1, -2], "further_charges_may_be_stable": true, "transition_levels": [{"charges": "+2/0", "above_valence_band_eV": 0.35, "below_conduction_band_eV": 1.93}, {"charges": "0/-1", "above_valence_band_eV": null, "below_conduction_band_eV": null}, {"charges": "-1/-2", "above_valence_band_eV": 1.28, "below_conduction_band_eV": 1.0, "kind": "hole localised at the defect"}], "formation_energy_with_fermi_level_at_valence_band_top_eV": {"+2": 1.01, "0": 1.71, "-1": 2.54, "-2": 3.82}, "formation_energy_with_fermi_level_in_mid_gap_eV": 1.4, "growth_for_these_energies": {"favours_the_defect": "most", "chemical_potentials_from_elements_at_0_K_eV": {"Hg": -0.48}, "in_equilibrium_with": ["the phases into which the crystal would decompose, in its place", "elemental S", "solid HgS from the Materials Project"]}, "opposite_growth": {"chemical_potentials_from_elements_at_0_K_eV": {"Hg": 0.0}, "in_equilibrium_with": ["the phases into which the crystal would decompose, in its place", "elemental Hg"], "adds_to_formation_energy_eV": 0.48}, "unpaired_electrons": {"+2": 0, "0": 0, "-1": 1, "-2": 0}}, "ground_state": {"method": "r²SCAN", "program": "our DFT code", "energy_above_hull_meV_per_atom": 38, "magnetic_order": "none"}, "notes_on_the_results": {"notes": ["Aligned by the mean electrostatic potential, HSE06's valence-band top lies 0.40 eV below r²SCAN's, and its conduction-band bottom 0.17 eV above r²SCAN's, whose gap is 1.72 eV with the supercell's settings. These values leave out spin–orbit coupling, which narrows the ground state's gap by 0.03 eV. Unless it is said below, a deep level stays put while those edges move, so its depth changes by that edge's shift.", "The level (+2/0) takes more than one electron at once, and there the charge +1 lies at most 0.35 eV higher (which is what a free hole adds to the charge of 0), so the size of any negative U isn't known. The level (0/−1) isn't settled, since if the localised hole comes out too deep, it comes out too near the valence band. The crossing (0/−2) doesn't depend on that, and lies 1.06 eV above the valence-band top. At the level (−1/−2) the hole is localised on and around one S (one with 2 Hg and 1 Mg neighbours). Its energy is taken from the orbital that it empties, in the distorted cell with that orbital filled, since r²SCAN would spread it out, and moves with the valence-band top from r²SCAN to HSE06. In our tests holes that spread this far over their neighbours came out 0.2 to 0.3 eV too deep in a cell of the usual size.", "At a charge of −2, its 4 nearest S (at first 2.54 Å away) move by up to 0.4 Å inwards. At a charge of 0, one S atom nearby moves 1.0 Å towards the site, and then has 1 S at 2.11 Å, 1 Mg at 2.54 Å and 1 Hg at 2.57 Å, while one other S atom moves 0.9 Å towards the site. At a charge of +2, one S atom nearby moves 2.2 Å, into the empty site, and then has 2 S at 2.09 Å. At a charge of −1 the defect has the localised hole. 26% of its orbital is on one S, with 40% in all on four more S nearby. The first S's bond to Mg, of 2.40 Å, lengthens by 0.04 Å, and its 2 bonds to Hg, of 2.48 Å, lengthen by 0.03 Å.", "These energies put the crystal 38 meV per atom above its competing phases of other formulas, so it is taken as level with them, which narrows the chemical potentials' range or fixes them.", "The following capture's numbers are only for information, and aren't settled, since the carrier is loosely trapped, and in GaN such a one's emission came out 0.8 eV too low. At a charge of −1 the defect can capture an electron from the conduction-band bottom, which frees 1.00 eV. The atoms then move, by 3.3 amu^½ Å in mass-weighted distance, and give 0.31 eV to phonons, so the emission peaks at 0.69 eV. Of that relaxation, 0.16 eV is the correction for the cell's size, mostly for the ions' polarisation beyond it. The motion and its forces are only those within the cell. By the forces that set off that motion, the phonons' mean energy is 37 meV, and so the Huang–Rhys factor is 8.3. That makes the band 0.25 eV wide at half its height in the cold, and 0.32 eV at 300 K. The two states' parabolas cross 0.39 eV up, which is the classical barrier to capture without light. Any error in HSE06's gap passes into these energies.", "These numbers aren't settled, and are only for information. Counted from the valence-band top, the runs put the level (0/−1) at 0.83 eV.", "With the Fermi level less than 0.37 eV below the conduction-band bottom its energy is below zero, so it would form until it had pushed the Fermi level back.", "The level (+2/0) lies inside r²SCAN's own valence band, and would leave the gap if it moved with that edge to HSE06's. The charge −1 is stable by only 0.22 eV, which is within this method's error, so it may not be stable at all. Only the nearest neighbours are listed, so longer bonds may be left out."]}, "run_times": {"this_property": ["Our DFT code, r²SCAN single point (10 atoms, 49 k-points): 8 s on 4 vCPUs (AMD EPYC).", "Our DFT code, HSE06 single point (10 atoms, 49 k-points): 19 s on 16 vCPUs (Intel Xeon).", "Our DFT code, r²SCAN single point with band energies (10 atoms, 100 k-points, bands at 4 k-points): 6 s on 4 vCPUs (AMD EPYC).", "Our DFT code, r²SCAN DFPT Γ-point phonons, permittivity and Born charges with their ground state (10 atoms, 100 k-points, further k-points of its own for the field's response): 55 s on 16 vCPUs (AMD EPYC).", "pydefect, finite-size charge corrections, 29 runs: 2 to 6 s each on 4 vCPUs (AMD EPYC), summing to 98 s.", "Its runs, timed or not, include those on the perfect crystal, and any on an element, but not those behind its hull of competing phases."]}}